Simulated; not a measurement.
{"material": "amorphous Ta₀.₉Nb₀.₁O₂.₅ on 4H-SiC", "family": "amorphous insulators on GaN and silicon carbide", "design": {"channel": "4H-SiC", "host": "Ta", "guest": "Nb", "share": 0.1, "nitrogen": 0}, "what": "one cell of amorphous Ta₀.₉Nb₀.₁O₂.₅", "formula": "Nb3Ta25O70", "method": "Quenched from the melt with the learned potential PET-MAD, which also gave the vibrations, and relaxed with its cell in r²SCAN (our DFT code). The gap with vibrations is from one snapshot, so its difference from the gap at rest is noisy. A gap is at Γ. It passes over one filled level for every 20 anions, and up to as many empty ones that are spread over fewer than ten atoms. The optical permittivity is from r²SCAN in VASP.", "check_against_measurements": {"summary": "Barriers for holes were compared with 18 photoemission values from three groups, mostly of simple oxides on GaN. A change of insulator within one group's values was 0.63 eV off, against 1.03 eV for predicting no change, but among the metal oxides alone it was hardly better than predicting no change. Barriers for electrons failed the same check (1.6 eV off, no better than no change), and oxynitrides, the interface's own dipole and the other properties are unchecked.", "properties": {"barrier for holes": {"bar": "missed, with an error in a change of 0.63 eV, where 0.5 was allowed and predicting no change gives 1.03", "least_change_taken_as_resolved": "0.65 eV"}}, "failed": {"barrier for electrons": "an error in a change of 1.63 eV, against a bar of 0.50 and 1.60 for predicting no change"}}, "known_limit": "Against 12 measured cases on GaN and SiC, ten of this method's conduction edges were within about 0.8 eV, as often high as low. MgO's was about 3 eV too low, and that of an oxide of Al and Ti 1.5 eV too high. So a change in the barrier for electrons between insulators was no better than predicting none.", "caveats": ["By our own rule, a cell is partly crystallised if its cations' strongest Bragg peak is over half a perfect crystal's. Glassy ones have 0.15 to 0.4 of it, and some lie between.", "The hybrid's gaps of these glasses can miss those of real films by about 2 eV either way. Silica's is 9.9 eV against a measured 8.9 (Afanas'ev and Stesmans, 2000), and MgO's barriers on GaN are 2.3 eV for holes and 0.1 for electrons, against a measured 1.2 and 2.8 (Supardan and colleagues, 2019)."], "quench_ps": 14.4, "partly_crystallised": false, "density_g_cm3": 6.359, "optical_permittivity_zz": 3.958, "gap_ev": {"r2scan": 3.932, "hse06": 4.991, "dielectric_dependent_pbe0": 5.782, "dielectric_dependent_pbe0_with_vibrations": 5.44}, "cations": {"Nb": {"anions_around": 5.667, "median_bond_angstrom": 1.934}, "Ta": {"anions_around": 5.36, "median_bond_angstrom": 1.928}}, "largest_force_left_ev_angstrom": 0.063, "structure_from_learned_potential": {"lattice_angstrom": [[11.541, 0.0, 0.0], [0.0, 11.541, 0.0], [0.0, 0.0, 11.541]], "sites_fractional": [["O", 0.6453, 0.6124, 0.0808], ["O", 0.8521, 0.8526, 0.4802], ["O", 0.5089, 0.1736, 0.2497], ["O", 0.8428, 0.5383, 0.4413], ["Ta", 0.9534, 0.5201, 0.3202], ["O", 0.6558, 0.6421, 0.6027], ["O", 0.9162, 0.1811, 0.1397], ["Ta", 0.5036, 0.2381, 0.0967], ["Ta", 0.2353, 0.435, 0.4772], ["O", 0.9742, 0.9357, 0.2511], ["O", 0.2533, 0.2909, 0.3829], ["Ta", 0.1881, 0.9864, 0.6067], ["O", 0.79, 0.7551, 0.2457], ["O", 0.6328, 0.3417, 0.1346], ["O", 0.9236, 0.4185, 0.6429], ["Nb", 0.8919, 0.373, 0.8388], ["O", 0.0614, 0.8813, 0.5785], ["O", 0.87, 0.0027, 0.6615], ["Ta", 0.9065, 0.8136, 0.3388], ["O", 0.564, 0.7346, 0.3019], ["O", 0.5122, 0.241, 0.9247], ["O", 0.5243, 0.5405, 0.4156], ["Ta", 0.7034, 0.0091, 0.9759], ["O", 0.1726, 0.5165, 0.0398], ["Ta", 0.4068, 0.9534, 0.0496], ["Ta", 0.0199, 0.588, 0.0079], ["O", 0.9938, 0.8404, 0.7995], ["O", 0.2928, 0.876, 0.9686], ["Ta", 0.7031, 0.5796, 0.9224], ["O", 0.672, 0.1407, 0.067], ["O", 0.7063, 0.846, 0.0339], ["O", 0.383, 0.4309, 0.5407], ["O", 0.2103, 0.5887, 0.5641], ["Nb", 0.4892, 0.065, 0.5912], ["Ta", 0.816, 0.5348, 0.6043], ["Ta", 0.919, 0.8424, 0.6542], ["O", 0.8426, 0.3426, 0.9911], ["O", 0.1891, 0.9617, 0.7709], ["Ta", 0.1551, 0.1648, 0.3581], ["O", 0.3566, 0.9596, 0.2177], ["O", 0.0777, 0.453, 0.3838], ["O", 0.7504, 0.8241, 0.7143], ["Ta", 0.286, 0.6977, 0.6542], ["Ta", 0.532, 0.5076, 0.5791], ["Ta", 0.9932, 0.0374, 0.1206], ["O", 0.9994, 0.6862, 0.3552], ["O", 0.6178, 0.9647, 0.2859], ["O", 0.8991, 0.6755, 0.631], ["O", 0.5086, 0.1813, 0.4755], ["O", 0.0926, 0.1197, 0.6329], ["O", 0.5035, 0.412, 0.7174], ["O", 0.8504, 0.2163, 0.5791], ["O", 0.2859, 0.8406, 0.5868], ["O", 0.6327, 0.435, 0.9139], ["O", 0.7332, 0.0528, 0.8268], ["Ta", 0.1382, 0.8623, 0.8896], ["Ta", 0.4626, 0.8823, 0.3104], ["O", 0.088, 0.98, 0.0001], ["O", 0.6763, 0.4332, 0.5742], ["Ta", 0.334, 0.5006, 0.0481], ["O", 0.3875, 0.5278, 0.9105], ["O", 0.0782, 0.7344, 0.9896], ["O", 0.4129, 0.6041, 0.1519], ["O", 0.9844, 0.2554, 0.7803], ["O", 0.8535, 0.6189, 0.9762], ["O", 0.4678, 0.9669, 0.448], ["O", 0.3933, 0.1141, 0.0585], ["O", 0.3381, 0.0763, 0.6314], ["O", 0.2148, 0.7274, 0.7936], ["O", 0.2029, 0.0359, 0.4405], ["O", 0.8609, 0.9949, 0.0356], ["O", 0.293, 0.5269, 0.3438], ["O", 0.0256, 0.215, 0.4353], ["O", 0.5002, 0.8339, 0.1302], ["O", 0.5281, 0.9062, 0.6665], ["O", 0.3871, 0.3538, 0.1016], ["Ta", 0.7557, 0.117, 0.6639], ["Ta", 0.7875, 0.2851, 0.1557], ["O", 0.1422, 0.3561, 0.5895], ["O", 0.1221, 0.1203, 0.2064], ["O", 0.736, 0.1979, 0.299], ["O", 0.6782, 0.0591, 0.5281], ["Ta", 0.5895, 0.3104, 0.8055], ["O", 0.8591, 0.3998, 0.2447], ["Ta", 0.0111, 0.258, 0.6083], ["Ta", 0.6503, 0.7548, 0.1522], ["O", 0.008, 0.4808, 0.8792], ["Nb", 0.6069, 0.7687, 0.7017], ["O", 0.358, 0.7592, 0.364], ["O", 0.5392, 0.9698, 0.9533], ["O", 0.7503, 0.2762, 0.7734], ["O", 0.7883, 0.5168, 0.7837], ["Ta", 0.6146, 0.1127, 0.3615], ["O", 0.6083, 0.6916, 0.8491], ["O", 0.9846, 0.5691, 0.1642], ["O", 0.577, 0.1643, 0.701], ["Ta", 0.4213, 0.6182, 0.3149], ["O", 0.4471, 0.6514, 0.6534]]}, "structure_after_r2scan": {"lattice_angstrom": [[11.66, -0.023, -0.135], [-0.023, 11.555, -0.218], [-0.135, -0.218, 11.484]], "sites_fractional": [["O", 0.6477, 0.614, 0.0812], ["O", 0.8498, 0.8598, 0.4829], ["O", 0.5148, 0.1858, 0.2481], ["O", 0.844, 0.5344, 0.4407], ["Ta", 0.9557, 0.5237, 0.3224], ["O", 0.6576, 0.6422, 0.6072], ["O", 0.9125, 0.174, 0.1395], ["Ta", 0.5054, 0.241, 0.0932], ["Ta", 0.2355, 0.4343, 0.4757], ["O", 0.967, 0.9316, 0.2471], ["O", 0.2515, 0.2867, 0.3843], ["Ta", 0.1861, 0.9875, 0.6104], ["O", 0.7854, 0.7504, 0.2578], ["O", 0.6379, 0.3417, 0.1303], ["O", 0.9245, 0.4186, 0.6393], ["Nb", 0.8899, 0.3739, 0.8422], ["O", 0.0579, 0.8849, 0.5807], ["O", 0.8692, 0.0044, 0.6706], ["Ta", 0.9066, 0.8151, 0.3433], ["O", 0.5577, 0.7369, 0.3051], ["O", 0.5164, 0.2482, 0.9213], ["O", 0.5212, 0.5456, 0.4168], ["Ta", 0.7026, 0.0053, 0.9724], ["O", 0.1702, 0.5163, 0.0472], ["Ta", 0.412, 0.9492, 0.0463], ["Ta", 0.0224, 0.5915, 0.0129], ["O", 0.9953, 0.8388, 0.7989], ["O", 0.2945, 0.8743, 0.9666], ["Ta", 0.7082, 0.5854, 0.9227], ["O", 0.6728, 0.1356, 0.0663], ["O", 0.706, 0.8488, 0.0489], ["O", 0.3835, 0.4339, 0.5402], ["O", 0.2097, 0.59, 0.5588], ["Nb", 0.4871, 0.0601, 0.5903], ["Ta", 0.8162, 0.5331, 0.604], ["Ta", 0.916, 0.8451, 0.654], ["O", 0.8463, 0.3392, 0.9928], ["O", 0.1868, 0.9627, 0.7744], ["Ta", 0.1534, 0.1596, 0.3612], ["O", 0.3592, 0.9655, 0.2129], ["O", 0.0804, 0.4555, 0.3816], ["O", 0.7523, 0.8259, 0.7201], ["Ta", 0.2878, 0.6985, 0.6527], ["Ta", 0.5328, 0.5107, 0.5785], ["Ta", 0.9894, 0.0308, 0.1192], ["O", 0.9982, 0.6895, 0.3666], ["O", 0.6088, 0.97, 0.2895], ["O", 0.8948, 0.6775, 0.6294], ["O", 0.5027, 0.172, 0.4723], ["O", 0.0984, 0.1252, 0.6365], ["O", 0.5086, 0.4177, 0.7166], ["O", 0.855, 0.2105, 0.5806], ["O", 0.2817, 0.8395, 0.5881], ["O", 0.6426, 0.4379, 0.9133], ["O", 0.7248, 0.0567, 0.8256], ["Ta", 0.1388, 0.8603, 0.8881], ["Ta", 0.455, 0.8804, 0.309], ["O", 0.0885, 0.9769, 0.0013], ["O", 0.6754, 0.4347, 0.5685], ["Ta", 0.3292, 0.4935, 0.0444], ["O", 0.3756, 0.5162, 0.905], ["O", 0.0831, 0.735, 0.9904], ["O", 0.4148, 0.5973, 0.1472], ["O", 0.9845, 0.2601, 0.7813], ["O", 0.8561, 0.6253, 0.9793], ["O", 0.4567, 0.9529, 0.455], ["O", 0.4057, 0.1105, 0.0504], ["O", 0.3407, 0.0722, 0.6374], ["O", 0.2162, 0.7279, 0.7912], ["O", 0.1996, 0.0325, 0.4435], ["O", 0.8619, 0.9884, 0.0225], ["O", 0.2963, 0.5191, 0.3402], ["O", 0.0253, 0.2116, 0.4364], ["O", 0.4978, 0.8299, 0.1298], ["O", 0.5352, 0.9094, 0.6673], ["O", 0.3851, 0.3494, 0.0981], ["Ta", 0.7561, 0.119, 0.6638], ["Ta", 0.7895, 0.2827, 0.1558], ["O", 0.1435, 0.3589, 0.5881], ["O", 0.1177, 0.1142, 0.208], ["O", 0.738, 0.2036, 0.2998], ["O", 0.6788, 0.0621, 0.5238], ["Ta", 0.5912, 0.3138, 0.8025], ["O", 0.8656, 0.4004, 0.2402], ["Ta", 0.0132, 0.261, 0.6093], ["Ta", 0.6484, 0.7556, 0.1587], ["O", 0.0064, 0.484, 0.8822], ["Nb", 0.6092, 0.7716, 0.7055], ["O", 0.3474, 0.7575, 0.3477], ["O", 0.5421, 0.9552, 0.9481], ["O", 0.7512, 0.2785, 0.7695], ["O", 0.791, 0.518, 0.7831], ["Ta", 0.6164, 0.12, 0.3596], ["O", 0.6126, 0.6957, 0.8514], ["O", 0.9831, 0.5773, 0.1685], ["O", 0.5782, 0.168, 0.6963], ["Ta", 0.4176, 0.6158, 0.3111], ["O", 0.4496, 0.657, 0.653]]}, "run_times": ["r²SCAN and HSE06 on the channel's crystal in our DFT code (8 atoms): 8 s on 16 vCPUs (Intel Xeon).", "melt, quench and vibrations of the glass with PET-MAD, 6 runs (98 atoms): 965 to 2,458 s each on 4 vCPUs (AMD EPYC, Intel Xeon).", "r²SCAN relaxation of the glass in our DFT code, 6 runs (98 atoms): 195 to 579 s each on 16 vCPUs (AMD EPYC, Intel Xeon).", "levels of the glass in our DFT code, once with HSE06 and twice with dielectric-dependent PBE0, 6 runs (98 atoms): 255 to 442 s each on 16 vCPUs (AMD EPYC, Intel Xeon).", "melt and quench of the insulator on the channel with PET-MAD, 10 runs (271 atoms): 1,067 to 1,837 s each on 16 vCPUs (AMD EPYC).", "r²SCAN relaxation of the stack in our DFT code, 10 runs (367 atoms): 214 to 803 s each on 16 vCPUs (AMD EPYC, Intel Xeon)."]}